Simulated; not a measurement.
{"formula": "La10Sn4N3", "space_group": "I4/mmm", "property": "relaxed structure and formation energy", "method": {"name": "r²SCAN", "program": "dft", "known_error": "On alloys and other crystals with few anions or none in our tests, it missed measured formation enthalpies by 0.05 eV per atom and volumes by 1.5% on average. Its competing phases and elements may have used any of our builds. Put on one zero, their energies agreed within 0.13 meV per atom in nine of ten, but about one magnetic run in fifty ended in another state."}, "notes": ["A learned potential took the relaxation's first steps, and DFT finished it. No distortion of lower symmetry was looked for, except any that an order of spins or orbitals brings, so the crystal may be unstable against one.", "The values with spin–orbit coupling rest on a further run, with no atom moved. All the others leave it out.", "The hull is built from a list of measured and predicted phases of these elements, in the same method. Most of those were relaxed by a learned potential and then loosely by DFT, which in a few left the potential's cell as it was.", "The states at the Fermi level are averaged over about 0.1 eV.", "A label such as La1 counts that element's sites, in the structure's order.", "The formation energy is relative to double hcp La, grey Sn and N₂ molecules.", "Our list of phases has no other structure of this formula, so none was compared."], "values": {"formation_energy_eV_per_atom": -1.118, "energy_above_hull_meV_per_atom": 7, "cohesive_energy_eV_per_atom": 5.04, "band_gap_eV": 0.0, "states_at_fermi_level_per_eV_per_atom": 0.66, "unenhanced_sommerfeld_coefficient_mJ_per_K2_per_mol_of_atoms": 1.55, "density_g_per_cm3": 6.61, "volume_Å3_per_atom": 28.16, "magnetic_order": "none", "formation_energy_with_spin_orbit_eV_per_atom": -1.12, "band_gap_with_spin_orbit_eV": 0.0, "states_at_fermi_level_with_spin_orbit_per_eV_per_atom": 0.66, "dimensions_of_bonding": 3, "is_polar": false, "nearest_neighbours_Å": {"La–N": 2.51, "La–Sn": 3.35}, "neighbours": {"La1, La2 and La4": "2 N at 2.51 to 2.77 Å (171 to 180° apart), 8 La at 3.57 to 3.73 Å and 4 Sn at 3.43 to 3.60 Å", "La3": "1 N at 2.53 Å, 5 Sn (1 at 3.35 and 4 at 3.62 Å) and 4 La at 3.73 Å", "Sn1": "9 La (1 at 3.35, 4 at 3.43 and 4 at 3.62 Å)", "Sn2": "12 La (8 at 3.59 and 4 at 3.60 Å) [cuboctahedron]", "N1": "6 La (2 at 2.51 and 4 at 2.54 Å) [NLa₆ octahedron]", "N2": "6 La (1 at 2.53, 4 at 2.55 and 1 at 2.77 Å) [NLa₆ octahedron, angles 85 to 95°]"}, "lowest_mixture_of_other_formulas": [{"formula": "La3SnN", "space_group": "Pm-3m", "share_of_atoms": 0.735, "formation_energy_eV_per_atom": -1.145, "structure_is_from": "the Materials Project"}, {"formula": "La6Sn3N2", "space_group": "I4/mmm", "share_of_atoms": 0.162, "formation_energy_eV_per_atom": -1.158, "structure_is_from": "Alexandria"}, {"formula": "La4Sn3", "space_group": "I-43d", "share_of_atoms": 0.103, "formation_energy_eV_per_atom": -0.931, "structure_is_by_analogy": true}], "energy_above_that_mixture_meV_per_atom": 7}, "structure": {"cell": {"a": 5.081, "c": 37.095}, "sites": [["La", "4c", 0, 0.5, 0], ["La", "4e", 0, 0, 0.0678], ["La", "4e", 0, 0, 0.2106], ["La", "8g", 0, 0.5, 0.1368], ["Sn", "4e", 0, 0, 0.301], ["Sn", "4e", 0, 0, 0.4317], ["N", "2a", 0, 0, 0], ["N", "4e", 0, 0, 0.1423]], "relaxed_in": "r²SCAN", "before_relaxation": {"source": "a calculated one from the Alexandria database", "space_group": "I4/mmm", "cell": {"a": 5.085, "c": 37.036}, "sites": [["La", "4c", 0, 0.5, 0], ["La", "4e", 0, 0, 0.0683], ["La", "4e", 0, 0, 0.2102], ["La", "8g", 0, 0.5, 0.1369], ["Sn", "4e", 0, 0, 0.301], ["Sn", "4e", 0, 0, 0.4317], ["N", "2a", 0, 0, 0], ["N", "4e", 0, 0, 0.1424]]}}, "notes_on_the_results": {"notes": ["No lower state came from starting with parallel or opposed spins. The first, coarse run had moments, which died in the relaxation."]}, "run_times": {"relaxation_and_ground_state": ["The learned potential PET-MAD, first guess at the structure, which DFT may not use (17 atoms): 10 s on 4 vCPUs (Intel Xeon).", "r²SCAN single point, 10 runs (17 atoms): from 24 s (81 k-points, light settings) to 85 s (81 k-points, spin-polarised, light settings) on 4 vCPUs (AMD EPYC), summing to 7.7 min.", "r²SCAN single point, 4 runs: from 16 s (17 atoms, 200 k-points) to 37 s (17 atoms, 81 k-points, spin-polarised, light settings) on 16 vCPUs (AMD EPYC), summing to 1.9 min.", "r²SCAN relaxation, 2 runs (17 atoms, 81 k-points, spin-polarised, 6 steps): 28 to 34 s each on 16 vCPUs (AMD EPYC).", "r²SCAN single point with band energies (17 atoms, 128 k-points, bands at 74 k-points): 29 s on 16 vCPUs (AMD EPYC).", "r²SCAN single point with density of states (17 atoms, 49 k-points, 392-point k-mesh for the density of states): 14 s on 16 vCPUs (AMD EPYC).", "r²SCAN+SOC single point with density of states (17 atoms, 49 k-points, 392-point k-mesh for the density of states): 57 s on 16 vCPUs (AMD EPYC).", "Together these used 1.7 vCPU-hours."]}}